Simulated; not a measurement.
{"film": "amorphous In–Mg oxide (In:Mg = 5:1)", "defect": "one added H", "series": "Added H atoms in amorphous In–Mg oxide (In:Mg = 5:1), from site to site", "method": "Plane-wave PAW DFT in our DFT code, at the one k-point (¼, ¼, ¼) and at the film's own fixed lattice. r²SCAN found the structures, with the middle of a smooth cutoff at 330 eV in the searches and then at 540 eV. HSE06, DD-PBE0 and HISS are single points at those structures, at 510 eV. DD-PBE0 has 1/ε∞ = 0.254 of exact exchange, by the film's calculated ε∞, and HISS is a double range-separated hybrid. An even number of electrons was relaxed without spin, and then tested for a lower magnetic state in r²SCAN, but in the hybrids only at saddles with a narrow gap. \"HSE06, relaxed\" is no single point, but has each structure converged again in HSE06. At each charge DFT relaxed starting structures about the site, and for a full shell that stayed there a learned potential proposed more. The lowest form at the site was taken, which needn't be the lowest in the cell. Where hops were searched, it then settled, step by step, into any lower minimum that it reaches with its electrons kept, either over less than 0.2 eV or, if that minimum is no hop away, by a way no higher than its lowest hop. Values are for the settled form unless they say otherwise. H was searched throughout one sphere, of radius 3.5 Å about an O, so its forms lie at different places. At +1 it's a hydroxyl. At −1 it was searched as H⁻ on metal, and separately as a hydroxyl beside two electrons that metals trap within 4.2 Å of the H, and a level takes the lower of those in each method unless it says otherwise. That second search mostly began by drawing two metals together as the O between them made way, or by making room for a lone pair on any Sn, Sb or Ge. It had no learned potential, hops or settling, so how fast its form arises is unknown, and charge 0 wasn't started from it. A hop moves an O or H by over 1.5 Å to another site, or changes what an H is bonded to. It keeps any trapped electrons at every minimum and saddle on its way, and in r²SCAN has a barrier back of at least 0.15 eV. Its barrier is r²SCAN's highest saddle over the start, with no zero-point energy or correction for images. Where it has several, those within 0.1 eV of that one were tested too, and some lower ones, as where its prefactor is large. Its rate adds the waiting time over any of them that lengthens the wait by a quarter or more in some method. An untested one may still be the slowest. A rate is along that one way, and counts no time in any minimum but the start. A hop's end may fall further. A single hop may be undone, so these aren't the activation energies of diffusion. Climbing-image nudged elastic bands (NEBs) ran towards the likeliest neighbouring minima. A saddle was sought at each hump, and any that converged was relaxed down both sides, until saddles, or NEBs with no hump, joined the two ends, or a few rounds had run. The lowest hops found are given, with each sort of end in turn. Rates are from harmonic transition-state theory with quantum modes and no thermal expansion, times Skodje and Truhlar's tunnelling factor for a parabolic barrier. A prefactor is one saddle's rate divided by exp(−barrier/kT), so it includes the zero-point energy, which the barrier leaves out. Every method's rate has r²SCAN's prefactor, in which any other mode within 15 cm⁻¹ of zero counts as 15. The modes are the whole cell's, at the lower cutoff. Structures and charges are r²SCAN's. A metal counts as bonded to O and to H within 2.65 and 2.45 Å for In and 2.65 and 2.45 Å for Mg. A bond to O is broken or made if it passes that by 0.15 Å on both sides. Coordinates are in Å from the O, the vacant site, the H or the middle of two H.", "film's_making": "The film is modelled by 6 cubic and periodic cells of 145 atoms, with no surface and no hydrogen of their own. They're fully oxidised (In at +3, Mg at +2), so no cation dopes them, and they have no carriers. A learned potential cooled each from a melt, at 30 K/ps from 1,900 to 700 K, at no pressure. Its cations began mixed at random, and cells so small can't show whether they would separate. 2 more of this film's cells were dropped for beginning to crystallise. r²SCAN relaxed the cells to zero pressure, though a cube keeps a shear stress, mostly of 1 to 2 GPa, and aged them: it put a vacancy (neutral, and +2) or a proton at each O, or a hydride beside each metal atom, relaxed, undid that and relaxed again, and kept forms that were over 0.04 eV lower with no O–O or metal–metal bond. A wider search can still find lower ones. A sputtered or ALD film isn't made so, and its structure may differ.", "known_errors": "A random sample of defects was repeated, across some tens of amorphous oxides of In or Sn with various other cations. At the same structures, 55 r²SCAN barriers differed in VASP by 0.04 eV (root mean square; 5% of their mean). Against the RPA at the same structures, 227 barriers differed by 14% of their mean in r²SCAN, 8% in HSE06, 7% in DD-PBE0 and 18% in HISS (root mean squares). On average r²SCAN's were 7% lower, and HISS's 7% higher. The following tests are of the same methods in amorphous In–Ga–Zn oxides, and not in this film. At 34 sites r²SCAN's search was repeated with twice the effort and another seed. Of their 50 lowest barriers, 37 stayed within 0.05 eV. The rest moved by a median of 24%, and three several-fold, mostly as the defect began in another form. At the full cutoff and with opposite finite differences, 12 hops' r²SCAN prefactors moved by 0.08 of a decade (root mean square; 20%), but the harmonic approximation itself wasn't tested. Converged again in cells eight times as large, in r²SCAN at the lower cutoff, 61 barriers moved by 0.10 eV (root mean square; 12% of their mean), and most where the defect rearranges the film widely. Nine more had saddles whose filled level lay over r²SCAN's conduction edge or within 0.3 eV of it, and at least four of those ionised. Even with their electrons kept at the defect, the nine fell by 25% on average (17% in HSE06 at those structures), and two by over 75%. ", "lab_check": "Nothing that this method gives for defects in this film has been checked against measurements. Against six measured amorphous oxides with Sn or Mg, HSE06's gaps were on average 31% too narrow, and HISS's and DD-PBE0's 12 and 15% off (root mean squares). What follows is of the same method in oxides of In, Ga and Zn alone. We found no measurement of single hops in a film, or of H⁻'s, so only H⁺'s long-range diffusion was tested. For H⁺ in crystalline In₂O₃, HSE06's diffusivity at 450 °C was 6 times the measured one, within our bar of 30 times, but its activation energy was 44% (0.21 eV) too high, which misses our bar of 25%. In amorphous InGaZnO₄, HSE06's diffusivity (a geometric mean of eight cells) was off from four measured ones by a factor of 12 (from the logarithms' root mean square), within the bar of 30, being about 12 times too low at 100 °C and 19 times too high at 400. Its activation energy was 54% (0.44 eV) over the slope through those four, which misses the bar of 25%, and the other methods' were 46 to 68% over. The search was widened after the first comparison, in which HSE06 had a factor of 14 and 61%. The four are from one study, by way of a later paper's figure, of films rich in H whose ratio we took to be 1:1:1, and don't lie on one line: deuterium's slope up to 200 °C is 0.89 eV, and H's from 300 °C is 1.29. In crystalline ZnO, where we set no bar as measured slopes disagree, HSE06's diffusivity at 300 °C was about 85 times two measured ones, which traps may lower. Models of films' anneals and transistors' drift that were built on like calculations have missed their tests against measurements.", "cell": {"atoms": "In50 Mg10 O85", "side_Å": 12.34, "film's_density_g/cm³": 6.47}, "site": "cell 4, site 82, an O that was chosen at random, apart from its cell's others", "charges": [{"charge": "+1", "start": {"hydrogen_is": "a hydroxyl", "hydrogen": [{"nearest_O_Å": 0.991, "next_O_Å": 1.77, "between_those_O_Å": 2.75, "nearest_O's_metals": "Mg at 2.06 Å (5 O), In at 2.13 Å (5 O), In at 2.19 Å (5 O)", "Bader_charge_e": 0.62}]}, "search": "16 relaxations at neighbouring places, 38 NEBs and 53 saddles, after pooling with another search in this cell", "hops": [{"hop": "the proton moves to another O", "saddles_on_the_way": 2, "at_the_highest": "H turns on its O", "H_moves_Å": [2.77], "film's_change": {"furthest_move": "In by 0.79 Å", "move_over_0.5_Å": "1 In and 1 O", "bonds_broken": "3 In–O", "bonds_made": "2 In–O"}, "saddle": {"its_unstable_mode_moves_most": "H", "hydrogen": [{"nearest_O_Å": 0.975, "next_O_Å": 2.45, "between_those_O_Å": 3.14, "nearest_O's_metals": "In at 2.14 Å (4 O), In at 2.29 Å (6 O), In at 2.49 Å (6 O)", "Bader_charge_e": 0.6}], "atoms_within_3.5_Å_of_the_moving_H_xyz": "H 0.00 0.00 0.00; O -0.90 -0.09 -0.37; In -0.72 1.64 -1.60; In -0.65 -1.93 1.28; O 1.49 -1.79 0.77; O 0.08 -0.31 2.46; O 1.05 -0.22 -2.30; O 2.19 1.71 -0.40; In -2.97 0.54 0.35; O -0.04 3.11 1.10; O -2.74 -1.25 1.45; In 3.00 0.14 -1.47; In 2.20 -0.69 2.44", "imaginary_wavenumber_cm⁻¹": 267}, "end": {"hydrogen_is": "a hydroxyl", "hydrogen": [{"nearest_O_Å": 0.995, "next_O_Å": 1.77, "between_those_O_Å": 2.62, "nearest_O's_metals": "In at 2.07 Å (5 O), In at 2.20 Å (6 O), In at 2.41 Å (6 O)", "Bader_charge_e": 0.62}]}, "end_over_the_start_eV": {"r²SCAN": 0.25, "HSE06": 0.2, "DD-PBE0": 0.2, "HISS": 0.16, "HSE06, relaxed": 0.2}, "barrier_eV": {"r²SCAN": 0.57, "HSE06": 0.5, "DD-PBE0": 0.5, "HISS": 0.44}, "barrier's_range_across_methods": {"eV": 0.13, "percent_of_their_mean": 26}, "zero-point_change_eV": 0.0, "rates": {"100 °C": {"prefactor_THz": 19.0, "log10_of_the_rate_per_second": {"r²SCAN": 5.6, "HSE06": 6.5, "DD-PBE0": 6.6, "HISS": 7.3}, "range_in_decades": 1.7, "H's_rate_over_D's": 1.3}, "250 °C": {"prefactor_THz": 21.0, "log10_of_the_rate_per_second": {"r²SCAN": 7.8, "HSE06": 8.5, "DD-PBE0": 8.5, "HISS": 9.1}, "range_in_decades": 1.2, "H's_rate_over_D's": 1.2}, "400 °C": {"prefactor_THz": 22.0, "log10_of_the_rate_per_second": {"r²SCAN": 9.1, "HSE06": 9.6, "DD-PBE0": 9.6, "HISS": 10.0}, "range_in_decades": 1.0, "H's_rate_over_D's": 1.2}}, "notes": ["At the saddle, relaxing in HSE06 led to another structure, with a move of 0.7 Å, so that has no value."]}, {"hop": "the proton moves to another O", "saddles_on_the_way": 5, "at_the_highest": "a rearrangement on the way", "H_moves_Å": [3.3], "film's_change": {"furthest_move": "In by 0.83 Å", "move_over_0.5_Å": "1 In", "bonds_broken": "1 In–O and 1 Mg–O", "bonds_made": "1 In–O"}, "saddle": {"its_unstable_mode_moves_most": "O", "hydrogen": [{"nearest_O_Å": 0.995, "next_O_Å": 1.76, "between_those_O_Å": 2.65, "nearest_O's_metals": "In at 2.08 Å (5 O), Mg at 2.29 Å (5 O), In at 2.55 Å (6 O)", "Bader_charge_e": 0.6}], "moving_O's_metals": "Mg at 1.92 Å (5 O), In at 1.97 Å (5 O), In at 2.05 Å (6 O)", "atoms_within_3.5_Å_of_the_moving_O_xyz": "O 0.00 0.00 0.00; Mg 1.14 0.32 1.51; In -1.10 -1.46 0.72; In 0.72 1.10 -1.57; H 1.21 -2.38 0.11; O 1.81 1.96 0.36; O -0.48 -0.16 2.78; O -1.31 1.81 -1.93; O 0.71 -0.62 -2.83; O 1.92 -1.67 1.56; O -1.88 -2.13 -1.29; O 0.70 -3.13 -0.28; O -2.98 -0.51 1.27; In 0.22 -2.46 -2.18; In -2.80 2.03 -0.04", "imaginary_wavenumber_cm⁻¹": 43}, "end": {"hydrogen_is": "a hydroxyl", "hydrogen": [{"nearest_O_Å": 0.98, "next_O_Å": 2.11, "between_those_O_Å": 3.02, "nearest_O's_metals": "Mg at 2.14 Å (5 O), In at 2.29 Å (6 O), In at 2.38 Å (5 O)", "Bader_charge_e": 0.58}]}, "end_over_the_start_eV": {"r²SCAN": -0.21, "HSE06": -0.2, "DD-PBE0": -0.2, "HISS": -0.19, "HSE06, relaxed": -0.2}, "barrier_eV": {"r²SCAN": 0.58, "HSE06": 0.51, "DD-PBE0": 0.51, "HISS": 0.46, "HSE06, relaxed": 0.52}, "barrier's_range_across_methods": {"eV": 0.12, "percent_of_their_mean": 23}, "zero-point_change_eV": -0.01, "other_saddles_that_slow_it": [{"over_r²SCAN's_highest_eV": {"r²SCAN": 0.0, "HSE06": 0.08, "DD-PBE0": 0.08, "HISS": 0.17}, "imaginary_wavenumber_cm⁻¹": 632, "zero-point_change_eV": -0.14, "prefactor_THz": {"100 °C": 1200.0, "250 °C": 470.0, "400 °C": 290.0}}, {"over_r²SCAN's_highest_eV": {"r²SCAN": -0.05, "HSE06": -0.02, "DD-PBE0": -0.02, "HISS": 0.03}, "imaginary_wavenumber_cm⁻¹": 232, "zero-point_change_eV": -0.02, "prefactor_THz": {"100 °C": 14.0, "250 °C": 15.0, "400 °C": 16.0}}], "rates": {"100 °C": {"prefactor_THz": 13.0, "log10_of_the_rate_per_second": {"r²SCAN": 5.2, "HSE06": 6.0, "DD-PBE0": 6.0, "HISS": 6.1, "HSE06, relaxed": 5.9}, "range_in_decades": 0.9, "H's_rate_over_D's": 1.1}, "250 °C": {"prefactor_THz": 14.0, "log10_of_the_rate_per_second": {"r²SCAN": 7.4, "HSE06": 7.9, "DD-PBE0": 7.9, "HISS": 8.1, "HSE06, relaxed": 7.9}, "range_in_decades": 0.6, "H's_rate_over_D's": 1.1}, "400 °C": {"prefactor_THz": 14.0, "log10_of_the_rate_per_second": {"r²SCAN": 8.7, "HSE06": 9.0, "DD-PBE0": 9.0, "HISS": 9.2, "HSE06, relaxed": 9.0}, "range_in_decades": 0.5, "H's_rate_over_D's": 1.1}}, "notes": ["Its rates, and H's over D's (in r²SCAN), count the other saddles given too, while the barrier and the prefactor beside them are those of r²SCAN's highest alone. A height over it is from single points at both saddles, as the search left them, with spin tested only at a narrow gap. Relaxed HSE06 takes HSE06's."]}, {"hop": "the proton moves to another O", "saddles_on_the_way": 2, "H_moves_Å": [3.22], "film's_change": {"furthest_move": "In by 0.72 Å", "move_over_0.5_Å": "1 In", "bonds_broken": "3 In–O", "bonds_made": "2 In–O"}, "saddle": {"its_unstable_mode_moves_most": "H", "hydrogen": [{"nearest_O_Å": 1.16, "next_O_Å": 1.26, "between_those_O_Å": 2.37, "nearest_O's_metals": "In at 2.16 Å (6 O), In at 2.25 Å (6 O), Mg at 2.34 Å (5 O), In at 2.35 Å (6 O)", "Bader_charge_e": 0.6}], "atoms_within_3.5_Å_of_the_moving_H_xyz": "H 0.00 0.00 0.00; O -0.68 -0.85 -0.41; O 0.91 0.87 0.01; Mg 1.65 -0.94 -0.61; In -2.25 0.58 -0.03; O -1.28 1.32 1.91; In 0.57 2.04 -1.66; O -1.43 2.51 -0.71; In -0.90 -0.83 -2.74; O 1.25 -1.28 -2.49; O 1.99 -2.22 0.81; In 2.51 1.21 1.40; In -2.08 -2.55 0.07; O 1.55 -0.03 3.02; O 3.41 -0.11 -0.08; O -2.72 0.27 -2.15; O -1.73 -1.83 2.42", "imaginary_wavenumber_cm⁻¹": 542}, "end": {"hydrogen_is": "a hydroxyl", "hydrogen": [{"nearest_O_Å": 0.974, "next_O_Å": 2.07, "between_those_O_Å": 3.02, "nearest_O's_metals": "In at 2.18 Å (5 O), In at 2.26 Å (6 O), In at 2.35 Å (5 O)", "Bader_charge_e": 0.58}]}, "end_over_the_start_eV": {"r²SCAN": 0.04, "HSE06": 0.04, "DD-PBE0": 0.03, "HISS": 0.03, "HSE06, relaxed": 0.04}, "barrier_eV": {"r²SCAN": 0.65, "HSE06": 0.7, "DD-PBE0": 0.7, "HISS": 0.78, "HSE06, relaxed": 0.69}, "barrier's_range_across_methods": {"eV": 0.14, "percent_of_their_mean": 19}, "zero-point_change_eV": -0.15, "rates": {"100 °C": {"prefactor_THz": 2100.0, "log10_of_the_rate_per_second": {"r²SCAN": 6.6, "HSE06": 5.9, "DD-PBE0": 5.8, "HISS": 4.7, "HSE06, relaxed": 6.0}, "range_in_decades": 1.9, "H's_rate_over_D's": 3.1}, "250 °C": {"prefactor_THz": 820.0, "log10_of_the_rate_per_second": {"r²SCAN": 8.7, "HSE06": 8.2, "DD-PBE0": 8.1, "HISS": 7.4, "HSE06, relaxed": 8.2}, "range_in_decades": 1.3, "H's_rate_over_D's": 2.3}, "400 °C": {"prefactor_THz": 500.0, "log10_of_the_rate_per_second": {"r²SCAN": 9.9, "HSE06": 9.5, "DD-PBE0": 9.4, "HISS": 8.8, "HSE06, relaxed": 9.5}, "range_in_decades": 1.0, "H's_rate_over_D's": 1.9}}}, {"hop": "the proton moves to another O", "saddles_on_the_way": 3, "H_moves_Å": [2.99], "film's_change": {"furthest_move": "O by 1.35 Å", "move_over_0.5_Å": "3 O and 2 In", "bonds_broken": "3 In–O", "bonds_made": "3 In–O"}, "saddle": {"its_unstable_mode_moves_most": "H", "hydrogen": [{"nearest_O_Å": 1.225, "next_O_Å": 1.24, "between_those_O_Å": 2.43, "nearest_O's_metals": "In at 2.07 Å (5 O), In at 2.16 Å (5 O), Mg at 2.43 Å (5 O)", "Bader_charge_e": 0.6}], "atoms_within_3.5_Å_of_the_moving_H_xyz": "H 0.00 0.00 0.00; O -0.04 -1.21 -0.16; O -0.34 1.19 0.06; In -0.55 -0.71 -2.09; In -2.10 0.47 0.81; O 0.85 0.14 2.26; In 1.55 -1.66 1.23; Mg 0.28 2.09 1.74; O -2.72 -0.27 -1.18; O -0.11 1.13 -2.77; O 2.80 0.06 -1.22; In -0.09 2.77 -1.41; O -2.47 -1.45 1.59", "imaginary_wavenumber_cm⁻¹": 984}, "end": {"hydrogen_is": "a hydroxyl", "hydrogen": [{"nearest_O_Å": 0.973, "next_O_Å": 2.33, "between_those_O_Å": 2.68, "nearest_O's_metals": "Mg at 2.06 Å (5 O), In at 2.07 Å (5 O), In at 2.21 Å (6 O)", "Bader_charge_e": 0.59}]}, "end_over_the_start_eV": {"r²SCAN": 0.2, "HSE06": 0.16, "DD-PBE0": 0.16, "HISS": 0.1, "HSE06, relaxed": 0.15}, "barrier_eV": {"r²SCAN": 0.67, "HSE06": 0.62, "DD-PBE0": 0.63, "HISS": 0.63, "HSE06, relaxed": 0.63}, "barrier's_range_across_methods": {"eV": 0.05, "percent_of_their_mean": 8}, "zero-point_change_eV": -0.11, "rates": {"100 °C": {"prefactor_THz": 210.0, "log10_of_the_rate_per_second": {"r²SCAN": 5.2, "HSE06": 5.9, "DD-PBE0": 5.9, "HISS": 5.9, "HSE06, relaxed": 5.8}, "range_in_decades": 0.7, "H's_rate_over_D's": 4.8}, "250 °C": {"prefactor_THz": 64.0, "log10_of_the_rate_per_second": {"r²SCAN": 7.3, "HSE06": 7.8, "DD-PBE0": 7.8, "HISS": 7.8, "HSE06, relaxed": 7.7}, "range_in_decades": 0.5, "H's_rate_over_D's": 2.9}, "400 °C": {"prefactor_THz": 36.0, "log10_of_the_rate_per_second": {"r²SCAN": 8.5, "HSE06": 8.9, "DD-PBE0": 8.9, "HISS": 8.9, "HSE06, relaxed": 8.8}, "range_in_decades": 0.4, "H's_rate_over_D's": 2.3}}}], "notes": ["The search also has a saddle that r²SCAN converged from a structure to which HSE06 had carried a higher one."]}, {"charge": "−1", "start": {"hydrogen_is": "H on metal", "hydrogen": [{"nearest_O_Å": 2.499, "its_metals": "In at 1.82 Å (5 O), In at 2.06 Å (5 O)", "Bader_charge_e": -0.47}]}, "search": "22 relaxations at neighbouring places, 14 NEBs and 23 saddles", "ionising": "It can give electrons to the conduction band, as it becomes a hydroxyl. In r²SCAN the lowest such way found has its top 0.82 eV over the start. That is only an upper bound, and has no rate, since the band lies well over its true edge at this k-point.", "hops": [{"hop": "H moves among the metals", "saddles_on_the_way": 2, "H_moves_Å": [2.77], "film's_change": {"furthest_move": "O by 1.10 Å", "move_over_0.5_Å": "4 O and 2 In", "bonds_broken": "5 In–O and 1 Mg–O", "bonds_made": "4 In–O"}, "saddle": {"its_unstable_mode_moves_most": "H", "hydrogen": [{"nearest_O_Å": 2.225, "its_metals": "In at 1.83 Å (4 O), In at 2.23 Å (6 O)", "Bader_charge_e": -0.4}], "atoms_within_3.5_Å_of_the_moving_H_xyz": "H 0.00 0.00 0.00; In 0.94 -1.34 -0.82; O -1.83 0.52 1.16; In -1.90 -0.11 -1.17; O 2.23 0.32 -0.64; O -1.10 -2.00 -0.65; O -0.63 1.63 -1.86; In -1.17 -1.17 2.20; In 2.38 0.49 1.50; Mg 1.41 1.82 -1.71; O 0.56 -2.23 1.79; O 1.34 2.20 1.79; In -0.78 2.26 2.18", "imaginary_wavenumber_cm⁻¹": 207}, "end": {"hydrogen_is": "H on metal", "hydrogen": [{"nearest_O_Å": 2.443, "its_metals": "In at 1.86 Å (5 O), In at 2.01 Å (4 O), Mg at 2.28 Å (4 O)", "Bader_charge_e": -0.48}]}, "end_over_the_start_eV": {"r²SCAN": 0.2, "HSE06": 0.14, "DD-PBE0": 0.14, "HISS": 0.09, "HSE06, relaxed": 0.13}, "barrier_eV": {"r²SCAN": 0.69, "HSE06": 0.61, "DD-PBE0": 0.62, "HISS": 0.62, "HSE06, relaxed": 0.62}, "barrier's_range_across_methods": {"eV": 0.08, "percent_of_their_mean": 12}, "zero-point_change_eV": 0.0, "rates": {"100 °C": {"prefactor_THz": 0.45, "log10_of_the_rate_per_second": {"r²SCAN": 2.3, "HSE06": 3.4, "DD-PBE0": 3.3, "HISS": 3.3, "HSE06, relaxed": 3.3}, "range_in_decades": 1.1, "H's_rate_over_D's": 1.3}, "250 °C": {"prefactor_THz": 0.44, "log10_of_the_rate_per_second": {"r²SCAN": 5.0, "HSE06": 5.8, "DD-PBE0": 5.7, "HISS": 5.7, "HSE06, relaxed": 5.7}, "range_in_decades": 0.8, "H's_rate_over_D's": 1.2}, "400 °C": {"prefactor_THz": 0.43, "log10_of_the_rate_per_second": {"r²SCAN": 6.5, "HSE06": 7.1, "DD-PBE0": 7.0, "HISS": 7.0, "HSE06, relaxed": 7.0}, "range_in_decades": 0.6, "H's_rate_over_D's": 1.2}}}, {"hop": "H moves among the metals", "saddles_on_the_way": 3, "H_moves_Å": [3.76], "film's_change": {"furthest_move": "O by 1.51 Å", "move_over_0.5_Å": "5 O, 2 In and 1 Mg", "bonds_broken": "4 In–O and 1 Mg–O", "bonds_made": "6 In–O and 1 Mg–O"}, "saddle": {"its_unstable_mode_moves_most": "H", "hydrogen": [{"nearest_O_Å": 2.477, "its_metals": "In at 1.73 Å (5 O)", "Bader_charge_e": -0.36}], "atoms_within_3.5_Å_of_the_moving_H_xyz": "H 0.00 0.00 0.00; In -0.70 0.55 1.49; O 2.02 0.86 1.14; O -1.96 -1.50 0.41; O -0.74 -0.28 -2.41; Mg 1.26 -0.01 -2.26; O 1.96 -1.50 -1.17; In 2.30 -1.24 0.93; O 1.02 2.03 -1.80; O -0.88 2.74 0.69; O -0.55 -1.13 2.94; In -2.25 1.13 -2.15; In -2.07 -1.97 -1.77; O 0.84 -3.12 1.02; In 2.78 2.01 -0.50; O 0.20 1.81 2.96", "imaginary_wavenumber_cm⁻¹": 86}, "end": {"hydrogen_is": "H on metal", "hydrogen": [{"nearest_O_Å": 2.374, "its_metals": "In at 1.92 Å (6 O), In at 1.93 Å (5 O)", "Bader_charge_e": -0.45}]}, "end_over_the_start_eV": {"r²SCAN": 0.59, "HSE06": 0.59, "DD-PBE0": 0.59, "HISS": 0.59, "HSE06, relaxed": 0.6}, "barrier_eV": {"r²SCAN": 0.88, "HSE06": 0.8, "DD-PBE0": 0.79, "HISS": 0.73, "HSE06, relaxed": 0.79}, "barrier's_range_across_methods": {"eV": 0.15, "percent_of_their_mean": 19}, "zero-point_change_eV": -0.02, "rates": {"100 °C": {"prefactor_THz": 12.0, "log10_of_the_rate_per_second": {"r²SCAN": 1.2, "HSE06": 2.3, "DD-PBE0": 2.4, "HISS": 3.3, "HSE06, relaxed": 2.5}, "range_in_decades": 2.1, "H's_rate_over_D's": 1.1}, "250 °C": {"prefactor_THz": 13.0, "log10_of_the_rate_per_second": {"r²SCAN": 4.6, "HSE06": 5.4, "DD-PBE0": 5.5, "HISS": 6.1, "HSE06, relaxed": 5.5}, "range_in_decades": 1.5, "H's_rate_over_D's": 1.1}, "400 °C": {"prefactor_THz": 13.0, "log10_of_the_rate_per_second": {"r²SCAN": 6.5, "HSE06": 7.1, "DD-PBE0": 7.2, "HISS": 7.7, "HSE06, relaxed": 7.2}, "range_in_decades": 1.2, "H's_rate_over_D's": 1.1}}}]}], "note_on_the_runs": "A run of rough relaxations has up to four, with the time of all and the steps of the longest.", "run_times": ["rough r²SCAN relaxations of a search, in our DFT code, 10 runs (146 atoms): 269 to 1,701 s each on 4 vCPUs (AMD EPYC, Intel Xeon).", "rough r²SCAN bands, with their saddles and descents, in our DFT code, 52 runs (146 atoms): 157 to 4,552 s each on 4 vCPUs (AMD EPYC, Intel Xeon).", "r²SCAN saddle search and single point, in our DFT code, 8 runs (146 atoms): 156 to 635 s each on 8 vCPUs (AMD EPYC, Intel Xeon).", "HSE06 saddle search and single point, in our DFT code, 7 runs (146 atoms): 28 to 77 s each on one H100.", "a rough r²SCAN saddle and its descents, in our DFT code, 2 runs (146 atoms): 311 to 470 s each on 4 vCPUs (AMD EPYC, Intel Xeon).", "single points in HSE06, DD-PBE0, HISS, with the search for lower states, in our DFT code, 12 runs (146 atoms): 37 to 59 s each on one H100.", "r²SCAN relaxation and single point, in our DFT code, 6 runs (146 atoms): 168 to 558 s each on 8 vCPUs (AMD EPYC, Intel Xeon).", "HSE06 relaxation and single point, in our DFT code, 6 runs (146 atoms): 19 to 32 s each on one H100.", "the whole cell's rough r²SCAN force constants, by finite differences, in our DFT code, 10 runs (146 atoms): 123 to 178 s each on one H100.", "single points in r²SCAN, HSE06, DD-PBE0, HISS, with the search for lower states, in our DFT code, 3 runs (146 atoms): 36 to 54 s each on one H100."]}